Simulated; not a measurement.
{"formula": "Sc2VCo3", "space_group": "R-3m", "property": "relaxed structure and formation energy", "method": {"name": "r²SCAN", "program": "dft", "known_error": "On alloys and other crystals with few anions or none in our tests, it missed measured formation enthalpies by 0.05 eV per atom and volumes by 1.5% on average. Its competing phases and elements may have used one too. Put on one zero, their energies agreed within 0.13 meV per atom in nine of ten, but about one magnetic run in fifty ended in another state."}, "notes": ["A learned potential took the relaxation's first steps, and DFT finished it. No distortion of lower symmetry was looked for, except any that an order of spins or orbitals brings, so the crystal may be unstable against one.", "The hull is built from a list of measured and predicted phases of these elements, in the same method. Most of those were relaxed by a learned potential and then loosely by DFT, which in a few left the potential's cell as it was.", "In our tests the cohesive energies of 22 transition metals missed by 0.4 eV per atom on average, and a compound carries its elements' errors in proportion.", "The states at the Fermi level are averaged over about 0.1 eV.", "r²SCAN puts the magnetic metals Cr, Fe and Co too low in energy beside many of their compounds, so one that has been made can seem unstable, most of all where that element is among its competing phases. In our tests, the formation energies of CoSb, Co₂P, Zr₂Co, HfCo₂, FeGe, FeSi and Cr₃Si lay about 0.1 to 0.2 eV per atom above measured ones, but those of Pt's alloys with Cr or Fe (CrPt₃, FePt, FePt₃ and Fe₃Pt) lay about as far below."], "values": {"formation_energy_eV_per_atom": -0.215, "energy_above_hull_meV_per_atom": 43, "cohesive_energy_eV_per_atom": 4.7, "band_gap_eV": 0.0, "states_at_fermi_level_per_eV_per_atom": 0.67, "unenhanced_sommerfeld_coefficient_mJ_per_K2_per_mol_of_atoms": 1.58, "density_g_per_cm3": 6.4, "volume_Å3_per_atom": 13.74, "magnetic_order": "none", "dimensions_of_bonding": 3, "is_polar": false, "nearest_neighbours_Å": {"V–Co": 2.36, "Sc–Co": 2.7}, "neighbours": {"Sc": "9 Co (3 at 2.70 and 6 at 2.91 Å), 4 Sc (1 at 2.83 and 3 at 3.05 Å) and 3 V at 2.96 Å", "V": "6 Co at 2.36 Å and 6 Sc at 2.96 Å [icosahedron]", "Co": "2 V at 2.36 Å, 4 Co at 2.54 Å and 6 Sc (2 at 2.70 and 4 at 2.91 Å) [icosahedron]"}, "lowest_mixture_of_other_formulas": [{"formula": "ScCo", "space_group": "Pm-3m", "share_of_atoms": 0.444, "formation_energy_eV_per_atom": -0.295, "structure_is_from": "the Materials Project"}, {"formula": "ScCo2", "space_group": "Fd-3m", "share_of_atoms": 0.333, "formation_energy_eV_per_atom": -0.275, "structure_is_from": "the Materials Project"}, {"formula": "V3Co", "space_group": "Pm-3n", "share_of_atoms": 0.222, "formation_energy_eV_per_atom": -0.16, "structure_is_from": "the Materials Project"}], "energy_above_that_mixture_meV_per_atom": 43}, "structure": {"cell": {"a": 5.08, "c": 11.064}, "sites": [["Sc", "6c", 0, 0, 0.3719], ["V", "3a", 0, 0, 0], ["Co", "9d", 0.5, 0, 0.5]], "relaxed_in": "r²SCAN", "before_relaxation": {"source": "a calculated one, made by putting other elements into a structure from the Materials Project or the Crystallography Open Database and relaxing it with the learned potential PET-OMat", "space_group": "R-3m", "cell": {"a": 5.102, "c": 11.181}, "sites": [["Sc", "6c", 0, 0, 0.3724], ["V", "3a", 0, 0, 0], ["Co", "9d", 0.5, 0, 0.5]]}}, "notes_on_the_results": {"notes": ["The formation energy is relative to hcp Sc (ferromagnetic in r²SCAN, unlike the real metal; the moments lower it by about 40 meV per atom), bcc V and ferromagnetic fcc Co (lower in r²SCAN than its usual form).", "Another structure of this formula, one from Alexandria in space group P6_3/mmc, lies 13 meV per atom above the crystal.", "No lower state came from starting with parallel or opposed spins. The first, coarse run had moments, which died in the relaxation."]}, "run_times": {"relaxation_and_ground_state": ["The learned potential PET-OMat, first guess at the structure, which DFT may not use (6 atoms): 10 s on 4 vCPUs (AMD EPYC).", "r²SCAN single point, 9 runs: from 8 s (6 atoms, 676 k-points, light settings) to 33 s (12 atoms, 338 k-points, spin-polarised, light settings) on 4 vCPUs (AMD EPYC), summing to 2.2 min.", "r²SCAN single point, 4 runs (spin-polarised, light settings): from 12 s (6 atoms, 676 k-points) to 60 s (12 atoms, 392 k-points) on 16 vCPUs (AMD EPYC), summing to 2.3 min.", "r²SCAN relaxation, 3 runs (6 atoms): from 12 s (11×11×11 k-mesh, 4 steps) to 17 s (8×8×8 k-mesh, spin-polarised, 7 steps) on 16 vCPUs (AMD EPYC), summing to 44 s.", "r²SCAN single point with band energies (6 atoms, 676 k-points, bands at 278 k-points): 18 s on 4 vCPUs (AMD EPYC).", "Together these used 59 vCPU-minutes."]}}